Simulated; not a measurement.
{"formula": "AgHf4S8", "space_group": "R-3m", "property": "electric field gradients and quadrupole couplings", "method": {"name": "r²SCAN", "program": "dft", "known_error": "In our tests on 74 crystals, 83 quadrupole couplings of various elements lay typically 10% from the measured ones, and within 25% four times in five, though small ones can be far off."}, "notes": ["The gradients are for atoms at rest. Vzz is the tensor's principal value of largest size. A coupling is the size of eQVzz/h, for the isotope's tabulated quadrupole moment Q (Stone, IAEA, INDC(NDS)-0833, 2021). A site's number counts its element's sites in the structure's order.", "Spin–orbit coupling is left out, which can move the gradients at and beside Hf. In our tests it moved some heavy elements' by next to nothing, and Bi's in Bi₂Se₃ by over half."], "caution": "Some of these results are doubtful; see the notes after them.", "values": {"sites": {"Ag": {"Vzz_1e21_V_per_m2": -1.78, "asymmetry": 0.0}, "Hf1": {"Vzz_1e21_V_per_m2": -3.14, "asymmetry": 0.0, "isotope": "177Hf", "quadrupole_coupling_size_MHz": 256, "highest_NQR_line_MHz": 54.8}, "Hf2": {"Vzz_1e21_V_per_m2": -4.42, "asymmetry": 0.55, "isotope": "177Hf", "quadrupole_coupling_size_MHz": 361, "highest_NQR_line_MHz": 74.8}, "S1": {"Vzz_1e21_V_per_m2": -0.66, "asymmetry": 0.0, "Vzz_axis": "along c", "isotope": "33S", "quadrupole_coupling_size_MHz": 1.1, "highest_NQR_line_MHz": 0.552}, "S2": {"Vzz_1e21_V_per_m2": 2.19, "asymmetry": 0.36, "Vzz_axis": "along its bonds to Ag and Hf", "isotope": "33S", "quadrupole_coupling_size_MHz": 3.68, "highest_NQR_line_MHz": 1.88}}}, "structure": {"cell": {"a": 7.255, "c": 19.617}, "sites": [["Ag", "3a", 0, 0, 0], ["Hf", "3b", 0, 0, 0.5], ["Hf", "9d", 0.5, 0, 0.5], ["S", "6c", 0, 0, 0.2406], ["S", "18h", 0.1661, 0.8339, 0.5749]], "relaxed_in": "r²SCAN", "starting_structure": "a calculated one from the Alexandria database"}, "ground_state": {"method": "r²SCAN", "program": "dft", "energy_above_hull_meV_per_atom": 74, "magnetic_order": "none"}, "notes_on_the_results": {"notes": ["By Löwdin's projections, S1's p orbital along the axis of Vzz holds 1.57 electrons, and the two across it 1.53 each on average; S2's p orbital along the axis of Vzz holds 1.55 electrons, and the two across it 1.56 each on average. These counts move charge from anions to cations, so they compare only between sites with like neighbours, and to about 0.03 electron. In our tests an imbalance of under 0.2 electron followed the gradient poorly.", "At Ag, Hf1 and Hf2, a coarser mesh of k-points may change the gradient by up to a quarter, or by 0.04 × 10²¹ V/m² where it is small.", "The remaining notes are on the crystal's structure and ground state.", "The ground state's Fermi level lies about 0.4 eV above a gap of about 1.2 eV, with 1 electron between them for every 13 atoms."]}, "run_times": {"this_property": ["r²SCAN single point with electric field gradients (13 atoms, 9×9×9 k-mesh): 20 s on 16 vCPUs (Intel Xeon).", "r²SCAN single point with electric field gradients (13 atoms, 7×7×7 k-mesh): 35 s on 4 vCPUs (Intel Xeon).", "r²SCAN single point (13 atoms, 7×7×7 k-mesh): 47 s on 4 vCPUs (Intel Xeon).", "Together these used 11 vCPU-minutes."]}}